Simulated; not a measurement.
{"formula": "TiVAs", "space_group": "Pnma", "property": "optical response and colour of a metal", "method": {"name": "r²SCAN", "program": "dft", "known_error": "In our tests on 21 metals, its reflectance near 633 nm missed the measured one by 4 percentage points in the median, but by 19 to 28 in copper, TiN and AuAl₂, and in an earlier test by 38 in VN."}, "notes": ["The spectrum is that of independent particles, without local fields or spin–orbit coupling. The free electrons' damping isn't calculated, but taken as 0.1 eV. The transitions between bands are smeared by 0.1 eV, and their lifetimes, which would smooth peaks and dips, are left out.", "A reflectance is a flat surface's at normal incidence, and the colour is that of its mirror reflection in daylight. They and ε are means over polarisations. The film is free-standing and has that mean ε, and the sunlight is AM1.5G. The sphere is far smaller than the wavelength, and a value for a range is a mean over photon energy.", "The lowest plasmon is taken as the first energy at which ε₁ rises through zero with an ε₂ under 2, or under 5 if that zero is sharp. The strongest peak of energy loss can lie far higher. Over 8 eV ε₁ often grazes zero, so the plasmon can be many eV wide, and another zero could have counted. Its energy hasn't been tested against measurement."], "structure": {"cell": {"a": 6.502, "b": 3.437, "c": 7.889}, "sites": [["Ti", "4c", 0.0522, 0.25, 0.1671], ["V", "4c", 0.1289, 0.25, 0.5583], ["As", "4c", 0.2467, 0.25, 0.8596]], "relaxed_in": "r²SCAN", "starting_structure": "a calculated one from the Open Quantum Materials Database"}, "values": {"unscreened_plasma_energy_of_free_electrons_eV": 2.66, "least_unscreened_plasma_energy_over_polarisations_eV": 2.4, "polarisation_of_plasmon_and_onset": "along a", "lowest_plasmon_eV": 20.55, "interband_onset_eV": null, "reflectance_percent": {"450 nm": 52, "550 nm": 53, "633 nm": 56, "650 nm": 56}, "permittivity_at_633_nm": {"ε1": 0.18, "ε2": 22}, "interband_ε2": {"0.5 eV": 76, "0.75 eV": 51, "1 eV": 36, "1.25 eV": 31, "1.5 eV": 28, "2 eV": 22, "3 eV": 15, "5 eV": 9.9}, "colour_CIELAB": {"L*": 78, "a*": 1, "b*": 1, "C*": 2}, "sunlight_absorbed_by_an_opaque_piece_percent": 42, "daylight_through_a_10_nm_film_percent": 22, "width_of_hyperbolic_range_eV": 0.0, "absorption_of_a_small_sphere_in_water_um2_per_um3": {"400 to 700 nm": 14, "700 to 1350 nm": 4.7}, "mean_interband_ε2_from_800_to_2500_nm": 41}, "ground_state": {"method": "r²SCAN", "program": "dft", "energy_above_hull_meV_per_atom": 0, "magnetic_order": "none"}, "notes_on_the_results": {"notes": ["The free electrons' plasma energy is 2.66 eV (2.8 along a, 2.4 along b and 2.8 along c). The plasmon is given for light polarised along a, where the crystal conducts best. That polarisation's ε₁ first rises through zero at 1.42 eV, but with an ε₂ of 26 that is too damped to count as a plasmon. The lowest zero that is sharp, or has little loss, is the plasmon at 20.55 eV.", "Up to 8 eV, the mean ε₂ of the transitions between bands has a local peak of 12 at 5.4 eV. For light polarised along a, the ε₂ of the transitions between bands is already over 1 at 0.3 eV, the lowest energy that is looked at, so no onset is given. A clear window, in which it stays under 1 just above the plasmon, is looked for only where the plasmon lies under 5 eV.", "At 633 nm, by axis, ε is 0.88 + 23i along a, 1.5 + 23i along b and −1.9 + 22i along c. Depending on the polarisation, it reflects 55% along a, 55% along b and 57% along c, a contrast of 2 points.", "Between 0.5 and 5 eV, a small sphere of it in water absorbs with its most prominent peak at 3.85 eV, where its cross-section for each volume is 44 μm² per μm³ and ε is −0.24 + 7.0i for the polarisation that absorbs most. The sphere's plasmon needs ε₁ near −3.5 and a small ε₂.", "From 6.30 eV to 7.21 eV, ε₁ is negative for one polarisation and positive for another, and that is the widest of several such stretches. But to count as hyperbolic it has to be larger in size than ε₂ in both, and no such range is 0.05 eV wide. Within that stretch it comes nearest at 6.84 eV, where ε is −0.48 + 10i along a, −1.3 + 8.0i along b and 1.1 + 7.2i along c."]}, "run_times": {"this_property": ["r²SCAN single point with independent-particle optics (12 atoms, 360 k-points, 180-point k-mesh for the optics, 177 bands, k·p interpolation between the k-points): 1.9 min on 4 vCPUs (AMD EPYC)."]}}